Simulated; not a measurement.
{"formula": "NaCuZrTe3", "space_group": "Pnma", "property": "spin–orbit splittings at the band edges", "method": {"name": "r²SCAN with spin–orbit coupling", "program": "dft", "known_error": "In our tests on 11 semiconductors with no atom heavier than tellurium, r²SCAN's split-off energies were typically 5% under the measured ones (in Carrier and Wei, arXiv:cond-mat/0403409), while its gaps are usually too narrow, and its spin splittings have had only one test against measurement (Sakano et al., arXiv:1205.3005)."}, "notes": ["The bands, and so the gap, were made self-consistent with spin–orbit coupling, with no atom moved.", "The crystal has an inversion, which with time reversal keeps every level twofold, so no band's spins are split.", "The ground state's gap with the coupling is from another run, whose band edges were sought in another way.", "The remaining notes are on the crystal's structure and ground state.", "r²SCAN+rVV10 puts Cu's and Ag's filled d levels too high, so such a compound's gap is typically 0.6 to 1.1 eV too narrow, and can close.", "With spin–orbit coupling a gap in r²SCAN+rVV10 is usually too narrow, so it needn't be nearer the real one than the gap without."], "caution": "Some of these results are doubtful; see the notes after them.", "values": {"r²SCAN_gap_without_the_coupling_eV": 0.18, "r²SCAN_gap_with_the_coupling_eV": 0.06, "valence_top_at": "Γ", "conduction_bottom_at": "Γ", "valence_spin_splitting_meV": 0, "valence_spin_splitting_coefficient_α_eV_Å": 0, "conduction_spin_splitting_meV": 0, "conduction_spin_splitting_coefficient_α_eV_Å": 0}, "structure": {"cell": {"a": 14.403, "b": 4.078, "c": 11.009}, "sites": [["Na", "4c", 0.2256, 0.25, 0.0506], ["Cu", "4c", 0.4928, 0.25, 0.5915], ["Zr", "4c", 0.0093, 0.25, 0.318], ["Te", "4c", 0.1053, 0.25, 0.5623], ["Te", "4c", 0.3584, 0.25, 0.7509], ["Te", "4c", 0.3922, 0.25, 0.386]], "relaxed_in": "r²SCAN+rVV10", "starting_structure": "a calculated one from the Materials Project"}, "ground_state": {"method": "r²SCAN+rVV10", "program": "dft", "energy_above_hull_meV_per_atom": 0, "magnetic_order": "none"}, "notes_on_the_results": {"notes": ["In so narrow a gap the coupling may have inverted the bands, which this calculation doesn't check.", "Without the coupling, the valence edge at Γ has three levels within 138 meV. With it, the second pair of levels there lies 60 meV lower than the first, and the third 242 meV lower. The closest fit to one threefold level has a split-off energy of 179 meV. That doesn't count as a value, since without the coupling another level lies only 157 meV beyond them, and may be among those pairs.", "Without the coupling, the conduction edge isn't a threefold level that lies clear of the other bands, so it gets no split-off energy.", "The remaining notes are on the crystal's structure and ground state.", "Spin–orbit coupling takes the ground state's density of states at the Fermi level from 0.00 to 0.03 per eV per atom."]}, "run_times": {"this_property": ["r²SCAN single point (24 atoms, 20 k-points): 23 s on 4 vCPUs (AMD EPYC).", "r²SCAN single point (24 atoms, 56 k-points): 13 s on 16 vCPUs (AMD EPYC).", "r²SCAN single point with band energies (24 atoms, 40 k-points, bands at 74 k-points): 28 s on 16 vCPUs (AMD EPYC).", "r²SCAN single point with band energies (24 atoms, 40 k-points, bands at 4 k-points): 35 s on 4 vCPUs (Intel Xeon).", "r²SCAN+SOC single point with band energies (24 atoms, 24 k-points, with a search for the band edges over many further k-points): 44 s on 16 vCPUs (AMD EPYC).", "Together these used 27 vCPU-minutes."]}}